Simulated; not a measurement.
{"formula": "Te2Se", "space_group": "Pnnm", "property": "band gap", "method": {"name": "HSE06, without phonons or spin–orbit coupling, but for the values that name the coupling", "program": "dft", "known_error": "In our tests on 27 semiconductors to which it gave under 1 eV, HSE06 missed the measured gap by 0.2 eV on average."}, "notes": ["HSE06's band edges were sought on its k-mesh, at points where the ground state's bands lie at or near their edges, and where its own levels pointed to a narrower gap. So a place that symmetry doesn't fix is usually taken from those bands, and is only rough.", "The change that spin–orbit coupling makes to the gap is from HSE06 made self-consistent with it.", "In our tests on 16 gaps under 4 eV, HSE06 with the coupling was 0.2 eV narrower than measured on average, and it can be 1 eV narrower in an ionic crystal.", "Coordinates of k are in the reciprocal axes of the conventional cell.", "The remaining notes are on the crystal's structure and ground state.", "The ground state's two gaps alone don't show whether spin–orbit coupling has inverted the bands."], "structure": {"cell": {"a": 5.036, "b": 9.794, "c": 3.962}, "sites": [["Te", "4g", 0.1618, 0.3868, 0], ["Se", "2a", 0, 0, 0]], "relaxed_in": "r²SCAN+rVV10", "starting_structure": "a calculated one from the Alexandria database"}, "values": {"band_gap_eV": 0.55, "gap_type": "indirect", "valence_top_at": "Γ", "conduction_bottom_at": "near k = (0.22, 0, 0.19)", "least_direct_gap_eV": 0.61, "least_direct_gap_at": "Γ", "band_gap_with_spin_orbit_eV": 0.36, "gap_type_with_spin_orbit": "direct, or nearly so", "least_direct_gap_with_spin_orbit_eV": 0.36}, "ground_state": {"method": "r²SCAN+rVV10", "program": "dft", "energy_above_hull_meV_per_atom": 112, "band_gap_eV": 0.31, "band_gap_with_spin_orbit_eV": 0.16, "magnetic_order": "none"}, "notes_on_the_results": {"notes": ["The remaining notes are on the crystal's structure and ground state.", "The crystal lies 112 meV per atom above another structure of this formula, one from our own calculations in space group C2, whose strongest bonds, judged by their lengths, form chains."]}, "run_times": {"this_property": ["HSE06 single point with band energies, 3 runs (6 atoms): from 11 s (40 k-points, bands at 8 k-points) to 26 s (108 k-points, bands at 9 k-points) on 16 vCPUs (AMD EPYC), summing to 55 s.", "HSE06+SOC single point with band energies, 3 runs (6 atoms, 48 k-points): from 79 s (bands at 1 k-point) to 2.2 min (bands at 5 k-points) on 16 vCPUs (AMD EPYC), summing to 5.3 min.", "Together these used 1.7 vCPU-hours."]}}